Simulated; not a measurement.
{"material": "amorphous SiO₂/largely crystalline HfO₂ with an oxide layer of 75% V and 25% Sn", "family": "dipole layers between amorphous silica and largely crystalline hafnia", "design": {"dopant": "Sn", "codopant": "V", "share": 75}, "added_cations_1e14_per_cm2": {"Sn": 1.81, "V": 5.44}, "method": "Learned potentials made this structure. NEP89 quenched the two films, and PET-MAD relaxed them, and then, with every mass set to 25 u, melted the middle of the stack at 5000 K, held it at 3200 K for 4.5 ps, cooled it to 1400 K in 9 ps and then to 100 K, and relaxed it. r²SCAN at 500 eV (PAW, Γ point, dipole correction) then relaxed it for up to 12 steps, towards 0.12 eV/Å. Atoms tagged 0 stayed where the potentials put them, and those tagged 2 moved as one body. The undoped stacks' and crystalline oxides' values were calculated beforehand in the DFT code, with the same PAW files. A threshold shift is the vacuum step of a blank, which is the same stack with a layer of HfO₂, less this stack's.", "check_against_measurements": "This method missed its check: for six elements, differences between mean shifts were 0.32 V off, where 0.25 was allowed and predicting no change gives 0.44. That supports a large change's direction, and not its size. The other quantities are unchecked. No measured shift was compared for Sn. No measured shift was compared for V.", "limits": "There is no silicon channel, gate metal or fixed charge, and the layer was put at the interface by hand. The potentials have no explicit long-range electrostatics. PET-MAD's energies favour large dipoles more than r²SCAN's do, so it probably exaggerates differences between layers. The slab's free faces can set its gap. The melt's height is fixed by an assumed volume for each oxide, which the added thickness mostly repeats.", "note": "This is one small glass. Its step scatters from glass to glass by 0.6 to 1.2 V, depending on the layer, so only the mean of many is a prediction. A state's shares are as the DFT code divides it among the atoms, and another division would give other shares.", "zero_of_the_shifts": "The blank only adds HfO₂ to HfO₂, which should shift nothing, yet its vacuum step lies 0.26 ± 0.05 V from that of the stack with no layer, for an unknown cause. So the zero of these shifts is unsure by about that much, and those from the blank were mostly more negative than the measured ones. This layer's mean shift is negative from the blank and positive from the stack with no layer, so the calculation doesn't show which way it moves a threshold.", "threshold_shift_of_all_cells_V": {"mean": -0.144, "standard_error": 0.078, "cells": 119, "mean_from_the_stack_with_no_layer": 0.134}, "r2SCAN": {"vacuum_step_hafnia_less_silica_eV": -1.556, "slab_gap_eV": 2.403, "highest_filled_state_shares": {"O": 0.95, "Si": 0.0, "Hf": 0.04, "Sn": 0.0, "V": 0.01}, "lowest_empty_state_shares": {"O": 0.26, "Si": 0.02, "Hf": 0.01, "Sn": 0.0, "V": 0.71}, "threshold_shift_V": 0.261, "largest_force_left_eV_per_angstrom": 0.066, "dopants": {"Sn": {"effective_coordination_number": 4.74, "oxygen_bond_angstrom": 1.991, "share_of_its_oxygens_on_Si": 0.4, "share_of_its_oxygens_on_Hf": 0.4}, "V": {"effective_coordination_number": 3.82, "oxygen_bond_angstrom": 1.724, "share_of_its_oxygens_on_Si": 0.12, "share_of_its_oxygens_on_Hf": 0.58}}, "Si_O_Si_bridges": 44, "oxygens_on_one_Si": 8, "O_O_bonds": 0}, "structure_from_the_learned_potentials": {"cell_angstrom": [10.5, 10.5, 30.0], "elements": "O O Si O O O O Si O O O Si O O O Si O Si Si O O O O O O O Si O Si Si O O O Si O O Si O Si O Si O O O O Si O O Si O Si O O O O Si O O Si O O Si Si O O Si Si O Si Si O O O O Hf O O O O O O O O O Hf Hf O Hf Hf O O Hf O Hf O O O Hf O Hf Hf O O O O O O Hf Hf O O O Hf Hf O O Hf O Hf O O Hf O O O Hf O O O O Hf Hf O Hf O O O Hf O O O O Hf Hf O Sn V O O O V O O Sn O O O O O O O V O V V O O O O V O", "tags": "100010011000011001001011001001101010111110011001111100111000010011110011221211122212221211122112112121212221221112121211222212211112221121112121111111111111111111111111111", "positions_angstrom": [[6.332, 9.177, 10.002], [10.329, 9.98, 5.574], [3.38, 1.358, 6.278], [6.757, 5.049, 8.471], [0.461, 9.304, 10.25], [6.169, 8.656, 5.774], [4.841, 9.188, 7.957], [3.333, 9.032, 11.691], [6.97, 3.911, 13.692], [3.032, 5.545, 5.349], [8.821, 7.913, 5.65], [7.364, 7.682, 6.318], [7.902, 3.769, 6.502], [8.028, 7.414, 10.486], [2.92, 1.972, 10.488], [0.332, 0.782, 6.393], [10.494, 8.426, 7.683], [4.072, 2.095, 9.322], [10.331, 9.633, 8.772], [9.469, 2.91, 8.499], [10.497, 3.365, 11.049], [4.723, 3.605, 9.099], [5.898, 6.169, 13.238], [5.186, 0.94, 9.641], [10.488, 4.592, 6.794], [1.016, 7.548, 5.384], [10.091, 3.924, 9.63], [3.54, 8.05, 6.012], [9.413, 3.357, 6.938], [4.732, 6.39, 12.092], [0.038, 3.426, 13.732], [0.295, 0.471, 7.996], [0.834, 1.346, 12.24], [10.304, 8.426, 6.052], [4.497, 7.992, 12.152], [1.853, 0.997, 5.957], [0.446, 8.361, 11.61], [3.442, 5.528, 12.569], [2.481, 1.449, 11.995], [8.6, 2.459, 12.335], [0.406, 3.576, 15.323], [9.912, 2.078, 6.07], [6.963, 6.157, 6.014], [6.719, 3.742, 10.918], [1.017, 4.575, 9.256], [3.625, 4.202, 6.116], [1.872, 6.428, 7.515], [1.995, 8.2, 11.98], [7.649, 8.522, 9.365], [3.637, 9.332, 10.135], [5.866, 4.572, 9.78], [0.83, 9.753, 15.384], [3.558, 1.579, 7.884], [3.666, 2.724, 5.426], [3.047, 2.493, 13.066], [4.993, 9.836, 9.418], [9.78, 7.453, 15.741], [4.324, 0.111, 5.81], [2.386, 6.914, 6.031], [5.187, 4.408, 6.483], [7.48, 7.823, 7.917], [8.988, 6.206, 10.927], [4.714, 9.126, 6.355], [2.556, 3.998, 7.339], [10.41, 6.871, 11.273], [10.236, 2.556, 12.408], [7.681, 3.824, 12.246], [3.155, 0.007, 12.348], [6.7, 4.818, 6.86], [1.29, 4.928, 7.751], [9.094, 5.186, 9.683], [8.741, 9.701, 9.143], [6.433, 5.765, 24.586], [1.183, 8.519, 22.826], [2.738, 3.584, 18.991], [1.175, 5.791, 22.634], [1.148, 10.057, 19.068], [2.992, 1.927, 20.294], [7.325, 5.663, 15.766], [4.687, 8.521, 22.814], [4.686, 0.546, 22.629], [6.434, 0.515, 24.582], [8.631, 9.812, 15.159], [2.931, 5.766, 24.58], [9.936, 9.639, 23.123], [8.182, 1.802, 24.219], [2.822, 4.754, 20.959], [8.182, 7.05, 24.216], [1.225, 0.896, 20.572], [9.896, 7.222, 20.797], [1.803, 4.427, 15.294], [4.683, 1.803, 24.213], [4.682, 3.269, 22.824], [4.721, 0.664, 20.521], [6.674, 4.612, 20.743], [9.933, 8.203, 24.651], [4.666, 4.005, 19.594], [8.085, 0.933, 20.611], [6.431, 8.206, 24.638], [4.784, 5.859, 20.459], [4.683, 7.056, 24.208], [8.079, 2.52, 19.262], [6.431, 2.956, 24.647], [5.314, 1.637, 18.667], [1.179, 3.266, 22.823], [9.93, 5.762, 24.586], [8.189, 8.516, 22.826], [9.914, 8.768, 19.339], [9.928, 4.385, 23.116], [9.93, 2.954, 24.644], [3.147, 7.186, 20.339], [9.877, 4.647, 21.009], [8.257, 6.063, 20.442], [2.93, 4.387, 23.116], [9.975, 1.956, 20.816], [2.936, 8.205, 24.637], [2.78, 8.777, 19.077], [9.936, 0.513, 24.595], [9.912, 3.429, 19.378], [8.805, 5.046, 18.699], [2.931, 2.955, 24.643], [2.936, 9.638, 23.112], [8.189, 0.54, 22.638], [4.684, 5.79, 22.631], [8.365, 7.48, 18.645], [1.181, 1.802, 24.215], [2.938, 0.514, 24.58], [9.896, 4.486, 16.204], [3.321, 5.269, 17.822], [6.512, 7.164, 20.683], [8.873, 6.021, 16.894], [6.433, 4.387, 23.118], [8.18, 3.262, 22.823], [1.18, 7.052, 24.215], [1.048, 4.708, 19.062], [1.036, 7.569, 18.969], [8.18, 5.79, 22.634], [1.236, 6.146, 20.49], [7.641, 1.211, 16.844], [2.875, 9.948, 20.977], [1.179, 0.544, 22.634], [9.918, 9.937, 20.987], [6.44, 9.638, 23.112], [6.497, 8.627, 19.204], [6.31, 1.896, 20.908], [3.159, 4.183, 13.954], [10.016, 8.914, 14.789], [10.157, 8.819, 12.979], [4.841, 4.046, 14.97], [4.691, 9.576, 19.158], [4.227, 1.289, 17.201], [4.872, 6.407, 15.68], [6.688, 9.161, 17.168], [0.959, 0.606, 17.093], [2.886, 0.078, 17.357], [5.229, 5.845, 10.618], [0.504, 2.077, 15.891], [3.278, 2.704, 17.228], [0.935, 2.125, 18.684], [8.049, 10.057, 19.091], [6.442, 9.87, 20.983], [8.04, 10.194, 16.936], [6.504, 3.915, 17.842], [6.102, 5.162, 14.646], [4.21, 6.558, 17.222], [8.478, 5.259, 12.14], [4.958, 1.188, 15.811], [3.221, 7.924, 17.289], [5.359, 6.823, 18.568], [6.3, 3.214, 19.244], [9.824, 9.973, 17.481]]}, "structure_after_r2SCAN": {"cell_angstrom": [10.5, 10.5, 30.0], "elements": "O O Si O O O O Si O O O Si O O O Si O Si Si O O O O O O O Si O Si Si O O O Si O O Si O Si O Si O O O O Si O O Si O Si O O O O Si O O Si O O Si Si O O Si Si O Si Si O O O O Hf O O O O O O O O O Hf Hf O Hf Hf O O Hf O Hf O O O Hf O Hf Hf O O O O O O Hf Hf O O O Hf Hf O O Hf O Hf O O Hf O O O Hf O O O O Hf Hf O Hf O O O Hf O O O O Hf Hf O Sn V O O O V O O Sn O O O O O O O V O V V O O O O V O", "tags": "100010011000011001001011001001101010111110011001111100111000010011110011221211122212221211122112112121212221221112121211222212211112221121112121111111111111111111111111111", "positions_angstrom": [[6.346, 9.164, 10.002], [10.329, 9.98, 5.574], [3.38, 1.358, 6.278], [6.757, 5.049, 8.471], [0.556, 9.305, 10.186], [6.169, 8.656, 5.774], [4.841, 9.188, 7.957], [3.383, 9.057, 11.701], [7.079, 3.9, 13.675], [3.032, 5.545, 5.349], [8.821, 7.913, 5.65], [7.364, 7.682, 6.318], [7.902, 3.769, 6.502], [8.056, 7.404, 10.482], [2.968, 1.956, 10.505], [0.332, 0.782, 6.393], [10.494, 8.426, 7.683], [4.094, 2.089, 9.317], [10.331, 9.633, 8.772], [9.469, 2.91, 8.499], [10.552, 3.263, 10.942], [4.723, 3.605, 9.099], [6.02, 6.113, 13.002], [5.232, 0.948, 9.603], [10.488, 4.592, 6.794], [1.016, 7.548, 5.384], [10.108, 3.924, 9.594], [3.54, 8.05, 6.012], [9.413, 3.357, 6.938], [4.761, 6.42, 11.986], [0.052, 3.618, 13.531], [0.295, 0.471, 7.996], [0.894, 1.369, 12.291], [10.304, 8.426, 6.052], [4.553, 8.018, 12.142], [1.853, 0.997, 5.957], [0.531, 8.331, 11.497], [3.488, 5.553, 12.484], [2.536, 1.465, 12.024], [8.641, 2.448, 12.27], [0.44, 3.737, 15.106], [9.912, 2.078, 6.07], [6.963, 6.157, 6.014], [6.71, 3.793, 10.926], [1.027, 4.609, 9.258], [3.625, 4.202, 6.116], [1.872, 6.428, 7.515], [2.056, 8.189, 11.944], [7.662, 8.511, 9.368], [3.669, 9.377, 10.15], [5.858, 4.587, 9.759], [0.979, 9.916, 15.042], [3.558, 1.579, 7.884], [3.666, 2.724, 5.426], [3.124, 2.529, 13.069], [5.022, 9.844, 9.408], [9.96, 7.584, 15.486], [4.324, 0.111, 5.81], [2.386, 6.914, 6.031], [5.187, 4.408, 6.483], [7.48, 7.823, 7.917], [9.036, 6.202, 10.89], [4.714, 9.126, 6.355], [2.556, 3.998, 7.339], [10.482, 6.849, 11.176], [10.277, 2.566, 12.341], [7.742, 3.824, 12.201], [3.191, 0.015, 12.387], [6.7, 4.818, 6.86], [1.29, 4.928, 7.751], [9.103, 5.176, 9.652], [8.757, 9.692, 9.179], [6.538, 5.966, 24.16], [1.288, 8.72, 22.4], [2.837, 3.764, 18.564], [1.279, 5.993, 22.208], [1.242, 10.235, 18.655], [3.1, 2.12, 19.883], [7.382, 5.922, 15.526], [4.791, 8.722, 22.388], [4.79, 0.747, 22.203], [6.538, 0.716, 24.156], [8.715, 9.937, 14.827], [3.035, 5.968, 24.154], [10.04, 9.84, 22.697], [8.286, 2.003, 23.793], [2.928, 4.944, 20.522], [8.286, 7.252, 23.79], [1.326, 1.093, 20.155], [9.99, 7.418, 20.386], [1.807, 4.626, 15.111], [4.788, 2.005, 23.787], [4.786, 3.471, 22.398], [4.818, 0.858, 20.1], [6.758, 4.801, 20.332], [10.037, 8.405, 24.225], [4.774, 4.183, 19.16], [8.185, 1.133, 20.194], [6.535, 8.408, 24.212], [4.883, 6.034, 20.027], [4.787, 7.257, 23.782], [8.171, 2.706, 18.851], [6.535, 3.157, 24.221], [5.424, 1.798, 18.228], [1.283, 3.468, 22.397], [10.034, 5.963, 24.16], [8.293, 8.717, 22.4], [10.016, 8.946, 18.94], [10.033, 4.587, 22.69], [10.034, 3.155, 24.218], [3.251, 7.37, 19.927], [9.998, 4.841, 20.592], [8.337, 6.264, 20.074], [3.034, 4.588, 22.69], [10.079, 2.157, 20.388], [3.041, 8.407, 24.211], [2.882, 8.957, 18.681], [10.041, 0.715, 24.169], [10.001, 3.623, 18.948], [8.841, 5.233, 18.372], [3.035, 3.156, 24.217], [3.04, 9.84, 22.686], [8.293, 0.741, 22.212], [4.788, 5.992, 22.204], [8.454, 7.682, 18.238], [1.286, 2.004, 23.789], [3.042, 0.716, 24.154], [9.924, 4.566, 16.049], [3.414, 5.47, 17.441], [6.595, 7.362, 20.274], [8.959, 6.215, 16.603], [6.537, 4.588, 22.692], [8.284, 3.464, 22.397], [1.284, 7.254, 23.789], [1.146, 4.889, 18.648], [1.135, 7.749, 18.569], [8.285, 5.991, 22.208], [1.329, 6.32, 20.076], [7.757, 1.427, 16.398], [2.964, 10.145, 20.554], [1.283, 0.745, 22.208], [10.017, 10.137, 20.561], [6.544, 9.84, 22.686], [6.586, 8.821, 18.794], [6.399, 2.09, 20.471], [3.245, 4.247, 13.904], [10.127, 9.052, 14.548], [10.179, 8.857, 12.787], [4.933, 4.138, 14.898], [4.785, 9.752, 18.764], [4.335, 1.454, 16.766], [4.878, 6.563, 15.268], [6.735, 9.404, 16.778], [1.072, 0.743, 16.718], [3.0, 0.261, 16.986], [5.2, 5.897, 10.497], [0.588, 2.204, 15.551], [3.383, 2.871, 16.788], [1.052, 2.308, 18.277], [8.141, 10.262, 18.664], [6.556, 10.07, 20.558], [8.12, 10.404, 16.568], [6.591, 4.033, 17.375], [6.204, 5.218, 14.472], [4.283, 6.766, 16.819], [8.56, 5.247, 12.108], [5.029, 1.31, 15.362], [3.303, 8.136, 16.873], [5.467, 7.005, 18.136], [6.396, 3.384, 18.807], [9.916, 10.146, 17.085]]}, "run_times": ["melt and quench of 2 cells with the learned potential PET-MAD, 64 runs (171 atoms): 2,137 to 6,844 s each on 4 vCPUs (AMD EPYC, Intel Xeon).", "r²SCAN relaxation, 128 runs (171 atoms): 112 to 1,856 s each on 16 vCPUs (AMD EPYC, Intel Xeon).", "HSE06 single point, 4 runs (171 atoms): 634 to 1,281 s each on 16 vCPUs (AMD EPYC, Intel Xeon)."]}